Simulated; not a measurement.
{"material": "AlN with Zn on 16.7% of the cation sites and Si on 16.7% of the cation sites, as a (0001) film at -3% biaxial strain", "wanted": "its permittivity, stiffness and piezoelectric constants", "series": ["AlN with 8 X on cation sites and 8 Si on cation sites, in a cell of 48 formula units, as a film at -3% strain: the element X changes", "AlN with 8 Zn on cation sites and 8 X on cation sites, in a cell of 48 formula units, as a film at -3% strain: the element X changes", "AlN with n Zn on cation sites and n Si on cation sites, in a cell of 48 formula units, as a film at -3% strain: the number n changes", "AlN with 8 Zn on cation sites and 8 Si on cation sites, in a cell of 48 formula units, as a film: the strain changes"], "method": "Plane-wave PAW DFT in our DFT code, at 0 K, in a neutral periodic cell of 48 formula units, Al32Zn8Si8N48, with a smooth cutoff centred at 570 eV (510 in HSE06). Structures were searched with the learned potential PET-MAD, and relaxed on the forces of r²SCAN+rVV10. The cations are in one fixed quasi-random arrangement. The film is a bulk cell with no surfaces, whose plane is held at this strain from the same composition's stress-free wurtzite phase (positive is tensile). Its height is free. Values in r²SCAN, PBEsol and LDA are each relaxed again in that functional, on its own lattice. Gaps are between the last filled and the first empty level on four k-points that include Γ, after a search for lower electronic states, and HSE06's are on the r²SCAN+rVV10 structures. Optical permittivities and Born charges are by perturbation theory, on k-points that our DFT code refines. The ions' harmonic response, the stiffness and the Berry phases are by finite differences on the k-point (¼, ¼, ¼).", "definitions": "Permittivities are relative and at fixed strain, stiffnesses are at fixed field, and piezoelectric constants are the proper ones. All are those of one domain, with no part from moving walls, hopping defects or a change of phase. Axis 3 is c, from a cation to the anion that it bonds along c, and the tensors are averaged about it. d33f = e33/C33 and e31f = e31 − e33·C13/C33 are a clamped film's, kt² = e33²/(e33² + ε₀·ε33·C33), and the sound speed is the longitudinal one at open circuit. Stiffnesses are the slopes of the stress in the strained state, and C13 is that of σ3. The effective polar frequency is that at which one vibration with all the Born charges' strength would give the ions' part of the permittivity. The shifts are means along axis 3, for a field or a strain along it, and linearity is tested only there. Coordinations are Hoppe's effective ones.", "known_errors": ["Mean errors of r²SCAN+rVV10 against measurements at room temperature, with marks that were set beforehand: undoped wurtzites' stiffness, 5% on 15 values (mark 10%); undoped wurtzites' piezoelectric constants, 17% on 6 values (mark 20%); undoped wurtzites' static permittivity, 8% on 5 values (mark 15%); AlScN's stiffness, 5% on 14 values (mark 10%) and 8% on 6 changes with doping (mark 50%); AlScN's piezoelectric constants e, 10% on 11 values (mark 20%) and 22% on 2 changes with doping (mark 50%); AlScN's piezoelectric constants d, 13% on 7 values (mark 30%); d33 in wurtzite alloys other than AlScN, 57% on 4 values (mark 30%), which misses; their gain in d33, 37% on 6 changes with doping (mark 50%); AlN alloys' coupling, 36% on 7 values (mark 30%) and 65% on 2 changes with doping (mark 50%), which misses; AlN alloys' sound speed, 6% on 5 values (mark 7%) and 20% on 3 changes with doping (mark 50%); AlN alloys' static permittivity, 19% on 8 values (mark 20%); wurtzites' optical permittivity, 12% on 11 values (mark 10%) and 37% on 5 changes with doping (mark 50%), which misses.", "For AlN and its alloys alone, the sizes were off by these amounts: static permittivity −35 to +15% (9 values); constants e −13 to +24% (14 values); constants d −22 to +28% (9 values); coupling −4 to +94% (7 values); stiffness −16 to +14% (19 values); optical permittivity −6 to −3% (3 values).", "Most alloys' measured values are films' or resonators', and laboratories differ by up to about half, so that error may not all be the method's. Strained films, GaN's piezoelectric constants and hosts other than AlN, GaN and ZnO weren't checked against measurements.", "Against denser k-meshes, in three alloys, the semilocal permittivities, stiffnesses and e33 moved by 0.2% at most, and the shears' e by under 2%.", "In 8 polar cells VASP, along our DFT code's patterns of shifts, differed on average by 12.6% in the ions' part of ε33, 1.2% in e33 and 0.3% in C33.", "In 12 nitride alloys, the standard deviation between two or three quasi-random arrangements was 0 to 8% in e33, 1 to 12% in d33f and 0 to 5% in ε33."], "phases": {"wurtzite": {"static_permittivity_33": {"r²SCAN+rVV10": 9.26, "r²SCAN": 9.32, "PBEsol": 9.88, "LDA": 9.6}, "static_permittivity_11": {"r²SCAN+rVV10": 8.02, "r²SCAN": 8.03, "PBEsol": 8.59, "LDA": 8.38}, "optical_permittivity_33": {"r²SCAN+rVV10": 4.7, "r²SCAN": 4.68, "PBEsol": 5.14, "LDA": 5.04}, "optical_permittivity_11": {"r²SCAN+rVV10": 4.41, "r²SCAN": 4.39, "PBEsol": 4.8, "LDA": 4.71}, "e33_C_per_m2": {"r²SCAN+rVV10": 0.75, "r²SCAN": 0.7, "PBEsol": 0.8, "LDA": 0.87}, "e31_C_per_m2": {"r²SCAN+rVV10": -0.73, "r²SCAN": -0.72, "PBEsol": -0.76, "LDA": -0.79}, "e15_C_per_m2": {"r²SCAN+rVV10": -0.53, "r²SCAN": -0.51, "PBEsol": -0.55, "LDA": -0.58}, "d33f_pm_per_V": {"r²SCAN+rVV10": 1.6, "r²SCAN": 1.5, "PBEsol": 1.83, "LDA": 1.86}, "e31f_C_per_m2": {"r²SCAN+rVV10": -0.92, "r²SCAN": -0.89, "PBEsol": -0.97, "LDA": -1.02}, "thickness_coupling_kt2_percent": {"r²SCAN+rVV10": 1.4, "r²SCAN": 1.3, "PBEsol": 1.6, "LDA": 1.9}, "C33_GPa": {"r²SCAN+rVV10": 468, "r²SCAN": 464, "PBEsol": 440, "LDA": 465}, "C11_GPa": {"r²SCAN+rVV10": 443, "r²SCAN": 441, "PBEsol": 411, "LDA": 432}, "C12_GPa": {"r²SCAN+rVV10": 183, "r²SCAN": 180, "PBEsol": 175, "LDA": 185}, "C13_GPa": {"r²SCAN+rVV10": 116, "r²SCAN": 113, "PBEsol": 115, "LDA": 122}, "C44_GPa": {"r²SCAN+rVV10": 100, "r²SCAN": 101, "PBEsol": 90, "LDA": 94}, "sound_speed_along_c_km_per_s": {"r²SCAN+rVV10": 10.93, "r²SCAN": 10.89, "PBEsol": 10.64, "LDA": 10.82}, "gap_eV": {"r²SCAN+rVV10": 3.14, "r²SCAN": 3.15, "PBEsol": 2.54, "LDA": 2.77, "HSE06": 4.03}, "lattice_constants_A": {"r²SCAN+rVV10": [3.005, 5.078], "r²SCAN": [3.009, 5.083], "PBEsol": [3.012, 5.091], "LDA": [2.987, 5.052]}, "what_explains_them_in_r²SCAN+rVV10": {"c_over_a": 1.69, "mean_u": 0.3712, "least_and_most_buckling_of_a_column_A": [0.56, 0.75], "volume_per_cation_site_A3": 19.86, "density_g_per_cm3": 3.979, "by_element": {"Al": {"coordination": 3.9, "bond_A": 1.854, "bader_charge_e": 2.5, "born_charge_11_33_e": [2.58, 2.71], "shift_against_N_pm_per_MV_per_cm": 0.19, "shift_against_N_pm_per_percent_of_strain": 0.69}, "Zn": {"coordination": 3.9, "bond_A": 1.975, "bader_charge_e": 1.1, "born_charge_11_33_e": [1.69, 1.89], "shift_against_N_pm_per_MV_per_cm": 0.2, "shift_against_N_pm_per_percent_of_strain": 0.95}, "Si": {"coordination": 3.9, "bond_A": 1.747, "bader_charge_e": 3.17, "born_charge_11_33_e": [3.12, 3.24], "shift_against_N_pm_per_MV_per_cm": 0.16, "shift_against_N_pm_per_percent_of_strain": 0.4}, "N": {"coordination": 3.7, "bond_A": 1.841, "bader_charge_e": -2.38, "born_charge_11_33_e": [-2.52, -2.66]}}, "mean_stress_in_the_plane_GPa": -15.7, "effective_polar_frequency_11_33_per_cm": [688, 644], "ions'_part_of_the_permittivity_33": {"linear": 4.56, "between fields of ±1 MV/cm": 4.56}, "with_the_ions_clamped": {"e33_C_per_m2": -0.68, "C33_GPa": 558}, "ions'_part_of_e33_C_per_m2": {"linear": 1.43, "between strains of ±0.5%": 1.43}}}}, "changes": {"from": "AlN with Zn on 16.7% of the cation sites and Si on 16.7% of the cation sites, as a (0001) film at 0% biaxial strain", "the wurtzite phase's static permittivity along c": {"r²SCAN+rVV10": -0.42, "r²SCAN": -0.41, "PBEsol": -0.48, "LDA": -0.45, "methods_agree_on_the_sign": "yes"}, "the wurtzite phase's e33, in C/m²": {"r²SCAN+rVV10": -0.44, "r²SCAN": -0.44, "PBEsol": -0.46, "LDA": -0.46, "methods_agree_on_the_sign": "yes"}, "the wurtzite phase's d33 with its plane clamped, in pm/V": {"r²SCAN+rVV10": -1.47, "r²SCAN": -1.45, "PBEsol": -1.66, "LDA": -1.61, "methods_agree_on_the_sign": "yes"}, "the wurtzite phase's thickness coupling kt², in %": {"r²SCAN+rVV10": -2.7, "r²SCAN": -2.5, "PBEsol": -3.0, "LDA": -3.0, "methods_agree_on_the_sign": "yes"}, "the wurtzite phase's C33, in GPa": {"r²SCAN+rVV10": 79, "r²SCAN": 77, "PBEsol": 78, "LDA": 82, "methods_agree_on_the_sign": "yes"}}, "r²SCAN+rVV10_structure_of_the_wurtzite_phase": {"cell_A": [[9.015, 0.0, 0.0], [0.0, 10.41, 0.0], [0.0, 0.0, 10.156]], "fractional_positions": {"Al": "0.9983 0.9958 0.9981; 0.1680 0.2476 0.0006; 0.0020 0.1650 0.2497; 0.0026 0.9990 0.5014; 0.1702 0.2482 0.5029; 0.0022 0.1653 0.7485; 0.1689 0.4164 0.7445; 0.9971 0.6657 0.2495; 0.1670 0.9178 0.2491; 0.0018 0.4998 0.5052; 0.0001 0.6676 0.7474; 0.1666 0.9144 0.7475; 0.3313 0.1641 0.2459; 0.4963 0.4168 0.2501; 0.4961 0.2494 0.5008; 0.3312 0.5001 0.0038; 0.5021 0.7501 0.9947; 0.5024 0.9202 0.2535; 0.5006 0.7536 0.5005; 0.5014 0.9161 0.7490; 0.8359 0.2492 0.9974; 0.6653 0.1676 0.2502; 0.6640 0.0031 0.5002; 0.8347 0.2475 0.5008; 0.6621 0.1691 0.7478; 0.8338 0.4161 0.7475; 0.6685 0.4996 0.9997; 0.8303 0.9190 0.2553; 0.6654 0.4990 0.5006; 0.8323 0.7533 0.5019; 0.6669 0.6663 0.7487; 0.8325 0.9192 0.7482", "Zn": "0.1657 0.4125 0.2547; 0.3366 0.9981 0.9989; 0.3344 0.0021 0.5047; 0.3363 0.1659 0.7529; 0.5011 0.4175 0.7518; 0.3365 0.6707 0.7501; 0.6661 0.0021 0.0002; 0.8273 0.7543 0.0000", "Si": "0.0017 0.4994 0.9974; 0.1693 0.7465 0.9970; 0.1606 0.7505 0.4981; 0.4998 0.2526 0.0008; 0.3339 0.6649 0.2473; 0.3295 0.4975 0.5017; 0.8357 0.4173 0.2480; 0.6680 0.6661 0.2555", "N": "0.9977 0.9963 0.1859; 0.1641 0.2430 0.1814; 0.0017 0.1663 0.4342; 0.1717 0.4225 0.4473; 0.0017 0.0003 0.6841; 0.1576 0.2545 0.6838; 0.0019 0.1653 0.9363; 0.1591 0.4208 0.9407; 0.9833 0.5015 0.1745; 0.1738 0.7424 0.1807; 0.0058 0.6664 0.4359; 0.1565 0.8992 0.4307; 0.9993 0.5014 0.6881; 0.1565 0.7511 0.6669; 0.0170 0.6563 0.9416; 0.1558 0.8968 0.9361; 0.3340 0.9949 0.1966; 0.5018 0.2537 0.1789; 0.3329 0.1772 0.4266; 0.4898 0.4264 0.4354; 0.3318 0.9894 0.6945; 0.5079 0.2498 0.6760; 0.3430 0.1812 0.9499; 0.4987 0.4135 0.9560; 0.3393 0.5126 0.1892; 0.5018 0.7386 0.1962; 0.3224 0.6633 0.4289; 0.5091 0.9112 0.4320; 0.3263 0.5004 0.6683; 0.5112 0.7513 0.6774; 0.3259 0.6676 0.9503; 0.5027 0.9064 0.9291; 0.6680 0.0027 0.1966; 0.8328 0.2618 0.1879; 0.6667 0.1731 0.4328; 0.8372 0.4188 0.4222; 0.6680 0.0031 0.6840; 0.8347 0.2506 0.6860; 0.6594 0.1878 0.9364; 0.8443 0.4225 0.9396; 0.6748 0.5037 0.1963; 0.8226 0.7458 0.2033; 0.6663 0.6637 0.4270; 0.8339 0.9183 0.4397; 0.6795 0.5046 0.6788; 0.8348 0.7501 0.6856; 0.6578 0.6571 0.9328; 0.8405 0.9212 0.9266"}}, "run_times": ["one phase's search with PET-MAD, and its r²SCAN+rVV10 relaxations in our DFT code (96 atoms): 139 s on 4 vCPUs (AMD EPYC).", "one phase's search with PET-MAD, and its r²SCAN+rVV10 relaxations in our DFT code (96 atoms): 171 s on 8 vCPUs (AMD EPYC).", "one phase's r²SCAN+rVV10 relaxations in our DFT code as a clamped film, with starts and steps from PET-MAD (96 atoms): 112 s on 8 vCPUs (Intel Xeon).", "r²SCAN+rVV10 relaxations and responses to fields and strains, for 1 phase, in our DFT code (96 atoms): 568 s on 16 vCPUs (AMD EPYC).", "the phases relaxed again in r²SCAN, in our DFT code, with steps from PET-MAD (96 atoms): 118 s on 8 vCPUs (Intel Xeon).", "r²SCAN relaxations and responses to fields and strains, for 1 phase, in our DFT code (96 atoms): 469 s on 16 vCPUs (AMD EPYC).", "the phases relaxed again in PBEsol, in our DFT code, with steps from PET-MAD (96 atoms): 52 s on 8 vCPUs (Intel Xeon).", "PBEsol relaxations and responses to fields and strains, for 1 phase, in our DFT code (96 atoms): 1,046 s on 16 vCPUs (Intel Xeon).", "the phases relaxed again in LDA, in our DFT code, with steps from PET-MAD (96 atoms): 66 s on 8 vCPUs (Intel Xeon).", "LDA relaxations and responses to fields and strains, for 1 phase, in our DFT code (96 atoms): 294 s on 16 vCPUs (AMD EPYC).", "HSE06 single points in our DFT code, with a search for lower electronic states (96 atoms): 125 s on 16 vCPUs (Intel Xeon)."]}